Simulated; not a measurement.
{"formula": "LuTe3", "space_group": "Cmcm", "property": "Seebeck coefficient against doping and temperature", "of": {"carriers": "holes"}, "method": {"name": "Boltzmann equation at a constant relaxation time, on HSE06's bands with spin–orbit coupling, as our own script fitted them to its levels and r²SCAN's", "program": "The DFT code and BoltzTraP2 26.3.1", "known_error": "In our tests on five undoped semimetals at 300 K, it had the wrong sign in two, and missed the measured coefficients by 8 to 79 μV/K, while it gave another, Fe₂VAl, a false gap of about 1 eV. In later tests with the DFT code on ScAs and WSi₂, whose bands overlap by over 1 eV, it had the right signs, and missed their small coefficients by up to 7 μV/K. Our only test on a doped crystal whose bands overlap by over 0.1 eV in r²SCAN was Cu₃SbSe₄, which is really a semiconductor, and there it missed measured coefficients by up to 370 μV/K."}, "notes": ["Each mass is that of one parabolic band with as many holes and the same conductivity or Seebeck coefficient. Those are of the holes alone, and count the undoped crystal's own among them. The Seebeck mass is null where no such band was found.", "While one sign of carrier conducts, the coefficient depends on how the relaxation time changes with energy, and not on its length. The second set of values has scattering in proportion to the density of states, which in doped crystals missed measurements by more, nearly always falling short, and sometimes had the wrong sign. Among undoped semimetals it had the measured sign in CoSi, NbP, NbAs, TaAs and ScAs, but on r²SCAN's bands not in Fe₂VAl.", "Doping only moves the Fermi level in the static crystal's bands, which is crude at 10²¹ per cm³. Phonon drag and polarons are left out, and whether the crystal can be so doped or so heated isn't calculated."], "caution": "Some of these results are doubtful; see the notes after them.", "values": {"seebeck_coefficient_microvolt_per_K": null}, "structure": {"cell": {"a": 4.223, "b": 25.357, "c": 4.346}, "sites": [["Lu", "4c", 0, 0.1709, 0.25], ["Te", "4c", 0, 0.2937, 0.25], ["Te", "4c", 0, 0.5737, 0.25], ["Te", "4c", 0, 0.9262, 0.25]], "relaxed_in": "r²SCAN+rVV10", "starting_structure": "a calculated one from the Materials Project"}, "ground_state": {"method": "r²SCAN+rVV10", "program": "dft", "energy_above_hull_meV_per_atom": 30, "magnetic_order": "none"}, "notes_on_the_results": {"notes": ["The interpolation misses further points by about 14 meV, which is more than our check allows. So the figures are only a guide, and aren't counted as this crystal's values.", "The bands are r²SCAN's, corrected by a fit to HSE06's own levels at 51 k-points. Near the edges the fit misses a point that is left out of it by about 15 meV, on average.", "The bands have an overlap of 4.32 eV, against an overlap of 3.96 eV in r²SCAN with spin–orbit coupling. A narrow gap or an overlap can change much with the method, and these results with it. HSE06 was made self-consistent on a thin k-mesh, which can widen a narrow gap by about 0.05 eV.", "Within 0.3 eV of their top, the valence bands have maxima at a point near k = (0.33, 0, 0.5) (2 valleys) and at a point near k = (0.43, 0, 0.35) (4 valleys, 0.23 eV lower). Here k is in the reciprocal axes of the conventional cell. Valleys with a barrier of under 15 meV between them count as one.", "BoltzTraP2 interpolated the bands from 820 k-points that symmetry leaves distinct, and misses further points in and around the overlap by about 14 meV.", "If the real crystal has a gap, even HSE06 may leave it too narrow or closed, since the structure was relaxed without one, which can move the bonds that set it.", "The undoped crystal's own electrons and holes change the coefficient by 10 μV/K or more up to 10²⁰ per cm³ at 300 K, up to 10²¹ at 600 K and up to 10²¹ at 900 K, and the second set's often at heavier doping and lower temperature too. Those values, of which some even have their sign reversed, hang on the overlap, and on giving electrons and holes the same relaxation time.", "The undoped values hang on the overlap, and the coefficient above all on the assumption that electrons and holes have the same relaxation time.", "The values without an axis are for grains of all orientations side by side. It can conduct under 5% as well along b as it does at best, so the coefficient there is of little use, and a few carriers of the other sign can set it.", "No doping that was calculated gives the coefficient the carriers' own sign, so they have no power factor."]}, "run_times": {"this_property": ["r²SCAN single point, 2 runs (8 atoms): 8 s (60 k-points) and 26 s (480 k-points) on 4 vCPUs (AMD EPYC).", "r²SCAN single point with band energies (8 atoms, 243 k-points, bands at 179 k-points): 15 s on 16 vCPUs (AMD EPYC).", "r²SCAN+SOC single point with band energies, 14 runs (8 atoms, 240 k-points): from 21 s (bands at 9 k-points) to 57 s (bands at 85 k-points) on 16 vCPUs (AMD EPYC), summing to 9.1 min.", "Gaussian-process model of a hybrid's correction to the bands, 4 runs: 1 to 2 s each on 4 vCPUs (AMD EPYC), summing to 7 s.", "HSE06+SOC single point with band energies, 3 runs (8 atoms, 20 k-points, light settings): from 1.7 min (bands at 12 k-points) to 2.7 min (bands at 18 k-points) on 16 vCPUs (AMD EPYC), summing to 6.3 min.", "BoltzTraP2, band interpolation and Boltzmann transport (8 atoms, 22 bands, 820 irreducible k-points): 60 s on 4 vCPUs (AMD EPYC).", "BoltzTraP2, band interpolation and search for valleys (8 atoms, 22 bands, 820 irreducible k-points): 41 s on 4 vCPUs (AMD EPYC).", "Together these used 4.3 vCPU-hours."]}}